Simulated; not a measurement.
{"material": "amorphous Sc₂Sn₂O₇ on 4H-SiC", "family": "amorphous insulators on GaN and silicon carbide", "design": {"channel": "4H-SiC", "host": "Sc", "guest": "Sn", "share": 0.5, "nitrogen": 0}, "what": "one periodic stack of amorphous Sc₂Sn₂O₇ and 4H-SiC(0001), with two interfaces", "formula": "Sc18Sn18C120H24O75Si120", "method": "Quenched from the melt with the learned potential PET-MAD, and partly relaxed in r²SCAN with the channel's inner planes held. The barriers use this stack's line-up, HSE06 edges for the channel, and dielectric-dependent PBE0 edges for the vibrating glass. The channel is two mirrored halves, whose backs are capped with hydrogen and face each other across a gap.", "check_against_measurements": {"summary": "Barriers for holes were compared with 18 photoemission values from three groups, mostly of simple oxides on GaN. A change of insulator within one group's values was 0.63 eV off, against 1.03 eV for predicting no change, but among the metal oxides alone it was hardly better than predicting no change. Barriers for electrons failed the same check (1.6 eV off, no better than no change), and oxynitrides, the interface's own dipole and the other properties are unchecked.", "properties": {"barrier for holes": {"bar": "missed, with an error in a change of 0.63 eV, where 0.5 was allowed and predicting no change gives 1.03", "least_change_taken_as_resolved": "0.65 eV"}}, "failed": {"barrier for electrons": "an error in a change of 1.63 eV, against a bar of 0.50 and 1.60 for predicting no change"}}, "known_limit": "Against 12 measured cases on GaN and SiC, ten of this method's conduction edges were within about 0.8 eV, as often high as low. MgO's was about 3 eV too low, and that of an oxide of Al and Ti 1.5 eV too high. So a change in the barrier for electrons between insulators was no better than predicting none.", "caveats": ["By our own rule, a cell is partly crystallised if its cations' strongest Bragg peak is over half a perfect crystal's. Glassy ones have 0.15 to 0.4 of it, and some lie between.", "The hybrid's gaps of these glasses can miss those of real films by about 2 eV either way. Silica's is 9.9 eV against a measured 8.9 (Afanas'ev and Stesmans, 2000), and MgO's barriers on GaN are 2.3 eV for holes and 0.1 for electrons, against a measured 1.2 and 2.8 (Supardan and colleagues, 2019)."], "quench_ps": 13.8, "partly_crystallised": false, "strongest_bragg_peak_of_the_cations": 0.324, "barriers_ev": {"electrons": -1.434, "holes": 2.514}, "r2scan_gap_at_one_k_point_ev": 1.176, "largest_force_left_ev_angstrom": 0.416, "structure_from_learned_potential": {"lattice_angstrom": [[9.228, 5.328, 0.0], [-9.228, 5.328, 0.0], [0.0, 0.0, 44.074]], "sites_fractional": [["Si", 0.9989, 0.502, 0.622], ["Si", 0.1654, 0.8349, 0.6228], ["Si", 0.999, 0.9992, 0.6224], ["Si", 0.1681, 0.3364, 0.6231], ["Si", 0.3326, 0.6684, 0.6225], ["Si", 0.3316, 0.1712, 0.6207], ["Si", 0.501, 0.506, 0.6226], ["Si", 0.6632, 0.8378, 0.6207], ["Si", 0.4977, 0.0015, 0.6218], ["Si", 0.6645, 0.3346, 0.6228], ["Si", 0.8345, 0.6685, 0.6223], ["Si", 0.8372, 0.1703, 0.6237], ["C", 0.1666, 0.6682, 0.6078], ["C", 0.3319, 0.0031, 0.6075], ["C", 0.1643, 0.1685, 0.6076], ["C", 0.3338, 0.502, 0.6078], ["C", 0.4966, 0.835, 0.6068], ["C", 0.5002, 0.3383, 0.6075], ["C", 0.6676, 0.6707, 0.6078], ["C", 0.833, 0.0028, 0.6077], ["C", 0.6683, 0.1688, 0.6086], ["C", 0.8314, 0.5003, 0.6076], ["C", 0.9995, 0.8341, 0.6073], ["C", 0.0013, 0.3358, 0.6081], ["Si", 0.1667, 0.6669, 0.5652], ["Si", 0.3328, 0.0002, 0.5649], ["Si", 0.166, 0.167, 0.565], ["Si", 0.3332, 0.5001, 0.5651], ["Si", 0.499, 0.8336, 0.5646], ["Si", 0.5002, 0.3346, 0.5649], ["Si", 0.6669, 0.6672, 0.565], ["Si", 0.8333, 0.0007, 0.565], ["Si", 0.6674, 0.1672, 0.5655], ["Si", 0.8329, 0.4998, 0.565], ["Si", 0.9998, 0.8333, 0.565], ["Si", 0.0002, 0.3336, 0.5653], ["C", 0.1667, 0.5, 0.5505], ["C", 0.3333, 0.8333, 0.5505], ["C", 0.1667, 1.0, 0.5505], ["C", 0.3333, 0.3333, 0.5505], ["C", 0.5, 0.6667, 0.5505], ["C", 0.5, 0.1667, 0.5505], ["C", 0.6667, 0.5, 0.5505], ["C", 0.8333, 0.8333, 0.5505], ["C", 0.6667, 1.0, 0.5505], ["C", 0.8333, 0.3333, 0.5505], ["C", 0.0, 0.6667, 0.5505], ["C", 0.0, 0.1667, 0.5505], ["Si", 0.1667, 0.5, 0.5075], ["Si", 0.3333, 0.8333, 0.5075], ["Si", 0.1667, 1.0, 0.5075], ["Si", 0.3333, 0.3333, 0.5075], ["Si", 0.5, 0.6667, 0.5075], ["Si", 0.5, 0.1667, 0.5075], ["Si", 0.6667, 0.5, 0.5075], ["Si", 0.8333, 0.8333, 0.5075], ["Si", 0.6667, 1.0, 0.5075], ["Si", 0.8333, 0.3333, 0.5075], ["Si", 0.0, 0.6667, 0.5075], ["Si", 0.0, 0.1667, 0.5075], ["C", 0.1667, 0.6667, 0.4932], ["C", 0.3333, 0.0, 0.4932], ["C", 0.1667, 0.1667, 0.4932], ["C", 0.3333, 0.5, 0.4932], ["C", 0.5, 0.8333, 0.4932], ["C", 0.5, 0.3333, 0.4932], ["C", 0.6667, 0.6667, 0.4932], ["C", 0.8333, 0.0, 0.4932], ["C", 0.6667, 0.1667, 0.4932], ["C", 0.8333, 0.5, 0.4932], ["C", 0.0, 0.8333, 0.4932], ["C", 0.0, 0.3333, 0.4932], ["Si", 0.1667, 0.6667, 0.4504], ["Si", 0.3333, 0.0, 0.4504], ["Si", 0.1667, 0.1667, 0.4504], ["Si", 0.3333, 0.5, 0.4504], ["Si", 0.5, 0.8333, 0.4504], ["Si", 0.5, 0.3333, 0.4504], ["Si", 0.6667, 0.6667, 0.4504], ["Si", 0.8333, 0.0, 0.4504], ["Si", 0.6667, 0.1667, 0.4504], ["Si", 0.8333, 0.5, 0.4504], ["Si", 0.0, 0.8333, 0.4504], ["Si", 0.0, 0.3333, 0.4504], ["C", 1.0, 0.5, 0.4362], ["C", 0.1667, 0.8333, 0.4362], ["C", 0.0, 0.0, 0.4362], ["C", 0.1667, 0.3333, 0.4362], ["C", 0.3333, 0.6667, 0.4362], ["C", 0.3333, 0.1667, 0.4362], ["C", 0.5, 0.5, 0.4362], ["C", 0.6667, 0.8333, 0.4362], ["C", 0.5, 1.0, 0.4362], ["C", 0.6667, 0.3333, 0.4362], ["C", 0.8333, 0.6667, 0.4362], ["C", 0.8333, 0.1667, 0.4362], ["Si", 1.0, 0.5, 0.3933], ["Si", 0.1667, 0.8333, 0.3933], ["Si", 0.0, 0.0, 0.3933], ["Si", 0.1667, 0.3333, 0.3933], ["Si", 0.3333, 0.6667, 0.3933], ["Si", 0.3333, 0.1667, 0.3933], ["Si", 0.5, 0.5, 0.3933], ["Si", 0.6667, 0.8333, 0.3933], ["Si", 0.5, 1.0, 0.3933], ["Si", 0.6667, 0.3333, 0.3933], ["Si", 0.8333, 0.6667, 0.3933], ["Si", 0.8333, 0.1667, 0.3933], ["C", 0.1667, 0.6667, 0.379], ["C", 0.3333, 0.0, 0.379], ["C", 0.1667, 0.1667, 0.379], ["C", 0.3333, 0.5, 0.379], ["C", 0.5, 0.8333, 0.379], ["C", 0.5, 0.3333, 0.379], ["C", 0.6667, 0.6667, 0.379], ["C", 0.8333, 0.0, 0.379], ["C", 0.6667, 0.1667, 0.379], ["C", 0.8333, 0.5, 0.379], ["C", 0.0, 0.8333, 0.379], ["C", 0.0, 0.3333, 0.379], ["H", 0.1667, 0.6667, 0.3547], ["H", 0.3333, 0.0, 0.3547], ["H", 0.1667, 0.1667, 0.3547], ["H", 0.3333, 0.5, 0.3547], ["H", 0.5, 0.8333, 0.3547], ["H", 0.5, 0.3333, 0.3547], ["H", 0.6667, 0.6667, 0.3547], ["H", 0.8333, 0.0, 0.3547], ["H", 0.6667, 0.1667, 0.3547], ["H", 0.8333, 0.5, 0.3547], ["H", 0.0, 0.8333, 0.3547], ["H", 0.0, 0.3333, 0.3547], ["Si", 0.0007, 0.5009, 0.9987], ["Si", 0.1706, 0.8353, 0.9994], ["Si", 0.0009, 0.0004, 0.0004], ["Si", 0.1673, 0.3347, 0.9994], ["Si", 0.3362, 0.6688, 0.9989], ["Si", 0.3334, 0.1676, 0.9991], ["Si", 0.5019, 0.5008, 0.9998], ["Si", 0.6737, 0.8369, 0.9984], ["Si", 0.5036, 0.0011, 0.999], ["Si", 0.6673, 0.3323, 0.9992], ["Si", 0.8357, 0.6662, 0.9992], ["Si", 0.8365, 0.1667, 0.9982], ["C", 0.1696, 0.6685, 0.0137], ["C", 0.3361, 0.0018, 0.0139], ["C", 0.1676, 0.1678, 0.0142], ["C", 0.3349, 0.5018, 0.0138], ["C", 0.5036, 0.834, 0.0133], ["C", 0.4997, 0.3333, 0.0141], ["C", 0.6689, 0.6676, 0.0138], ["C", 0.8359, 0.0008, 0.0146], ["C", 0.669, 0.1664, 0.0137], ["C", 0.8339, 0.4997, 0.0142], ["C", 0.003, 0.8337, 0.014], ["C", 0.0013, 0.3347, 0.0137], ["Si", 0.1672, 0.667, 0.0565], ["Si", 0.3339, 0.0004, 0.0566], ["Si", 0.1668, 0.167, 0.0568], ["Si", 0.3335, 0.5005, 0.0567], ["Si", 0.5008, 0.8335, 0.0564], ["Si", 0.4998, 0.3332, 0.0567], ["Si", 0.6671, 0.6669, 0.0565], ["Si", 0.8336, 0.0002, 0.0568], ["Si", 0.6673, 0.1665, 0.0564], ["Si", 0.8333, 0.4998, 0.0566], ["Si", 0.0005, 0.8332, 0.0568], ["Si", 0.9999, 0.3334, 0.0564], ["C", 0.1667, 0.5, 0.0713], ["C", 0.3333, 0.8333, 0.0713], ["C", 0.1667, 1.0, 0.0713], ["C", 0.3333, 0.3333, 0.0713], ["C", 0.5, 0.6667, 0.0713], ["C", 0.5, 0.1667, 0.0713], ["C", 0.6667, 0.5, 0.0713], ["C", 0.8333, 0.8333, 0.0713], ["C", 0.6667, 1.0, 0.0713], ["C", 0.8333, 0.3333, 0.0713], ["C", 0.0, 0.6667, 0.0713], ["C", 0.0, 0.1667, 0.0713], ["Si", 0.1667, 0.5, 0.1143], ["Si", 0.3333, 0.8333, 0.1143], ["Si", 0.1667, 1.0, 0.1143], ["Si", 0.3333, 0.3333, 0.1143], ["Si", 0.5, 0.6667, 0.1143], ["Si", 0.5, 0.1667, 0.1143], ["Si", 0.6667, 0.5, 0.1143], ["Si", 0.8333, 0.8333, 0.1143], ["Si", 0.6667, 1.0, 0.1143], ["Si", 0.8333, 0.3333, 0.1143], ["Si", 0.0, 0.6667, 0.1143], ["Si", 0.0, 0.1667, 0.1143], ["C", 0.1667, 0.6667, 0.1286], ["C", 0.3333, 0.0, 0.1286], ["C", 0.1667, 0.1667, 0.1286], ["C", 0.3333, 0.5, 0.1286], ["C", 0.5, 0.8333, 0.1286], ["C", 0.5, 0.3333, 0.1286], ["C", 0.6667, 0.6667, 0.1286], ["C", 0.8333, 0.0, 0.1286], ["C", 0.6667, 0.1667, 0.1286], ["C", 0.8333, 0.5, 0.1286], ["C", 0.0, 0.8333, 0.1286], ["C", 0.0, 0.3333, 0.1286], ["Si", 0.1667, 0.6667, 0.1714], ["Si", 0.3333, 0.0, 0.1714], ["Si", 0.1667, 0.1667, 0.1714], ["Si", 0.3333, 0.5, 0.1714], ["Si", 0.5, 0.8333, 0.1714], ["Si", 0.5, 0.3333, 0.1714], ["Si", 0.6667, 0.6667, 0.1714], ["Si", 0.8333, 0.0, 0.1714], ["Si", 0.6667, 0.1667, 0.1714], ["Si", 0.8333, 0.5, 0.1714], ["Si", 0.0, 0.8333, 0.1714], ["Si", 0.0, 0.3333, 0.1714], ["C", 1.0, 0.5, 0.1855], ["C", 0.1667, 0.8333, 0.1855], ["C", 0.0, 0.0, 0.1855], ["C", 0.1667, 0.3333, 0.1855], ["C", 0.3333, 0.6667, 0.1855], ["C", 0.3333, 0.1667, 0.1855], ["C", 0.5, 0.5, 0.1855], ["C", 0.6667, 0.8333, 0.1855], ["C", 0.5, 1.0, 0.1855], ["C", 0.6667, 0.3333, 0.1855], ["C", 0.8333, 0.6667, 0.1855], ["C", 0.8333, 0.1667, 0.1855], ["Si", 1.0, 0.5, 0.2285], ["Si", 0.1667, 0.8333, 0.2285], ["Si", 0.0, 0.0, 0.2285], ["Si", 0.1667, 0.3333, 0.2285], ["Si", 0.3333, 0.6667, 0.2285], ["Si", 0.3333, 0.1667, 0.2285], ["Si", 0.5, 0.5, 0.2285], ["Si", 0.6667, 0.8333, 0.2285], ["Si", 0.5, 1.0, 0.2285], ["Si", 0.6667, 0.3333, 0.2285], ["Si", 0.8333, 0.6667, 0.2285], ["Si", 0.8333, 0.1667, 0.2285], ["C", 0.1667, 0.6667, 0.2428], ["C", 0.3333, 0.0, 0.2428], ["C", 0.1667, 0.1667, 0.2428], ["C", 0.3333, 0.5, 0.2428], ["C", 0.5, 0.8333, 0.2428], ["C", 0.5, 0.3333, 0.2428], ["C", 0.6667, 0.6667, 0.2428], ["C", 0.8333, 0.0, 0.2428], ["C", 0.6667, 0.1667, 0.2428], ["C", 0.8333, 0.5, 0.2428], ["C", 0.0, 0.8333, 0.2428], ["C", 0.0, 0.3333, 0.2428], ["H", 0.1667, 0.6667, 0.2671], ["H", 0.3333, 0.0, 0.2671], ["H", 0.1667, 0.1667, 0.2671], ["H", 0.3333, 0.5, 0.2671], ["H", 0.5, 0.8333, 0.2671], ["H", 0.5, 0.3333, 0.2671], ["H", 0.6667, 0.6667, 0.2671], ["H", 0.8333, 0.0, 0.2671], ["H", 0.6667, 0.1667, 0.2671], ["H", 0.8333, 0.5, 0.2671], ["H", 0.0, 0.8333, 0.2671], ["H", 0.0, 0.3333, 0.2671], ["O", 0.1076, 0.5816, 0.7117], ["O", 0.5042, 0.9078, 0.8943], ["O", 0.8516, 0.1593, 0.896], ["O", 0.3608, 0.4969, 0.7156], ["Sn", 0.3712, 0.8581, 0.9318], ["O", 0.0021, 0.5129, 0.9625], ["Sc", 0.9025, 0.4725, 0.747], ["Sn", 0.6649, 0.5791, 0.8223], ["O", 0.3383, 0.6681, 0.6593], ["O", 0.8355, 0.5304, 0.7116], ["O", 0.2283, 0.0275, 0.7937], ["Sc", 0.2763, 0.2721, 0.6967], ["O", 0.3499, 0.2722, 0.7585], ["O", 0.9904, 0.9921, 0.6589], ["O", 0.6556, 0.8424, 0.7713], ["Sn", 0.5156, 0.2392, 0.7486], ["Sc", 0.011, 0.6842, 0.6878], ["O", 0.9314, 0.4809, 0.8919], ["O", 0.0506, 0.0637, 0.905], ["Sn", 0.807, 0.9463, 0.8068], ["O", 0.3396, 0.6067, 0.7754], ["Sc", 0.6084, 0.9814, 0.7465], ["O", 0.7125, 0.3573, 0.7712], ["O", 0.1246, 0.3087, 0.7815], ["O", 0.5191, 0.0868, 0.7775], ["O", 0.9783, 0.0115, 0.8352], ["Sc", 0.1604, 0.1548, 0.8128], ["O", 0.8384, 0.6699, 0.9625], ["O", 0.4736, 0.4834, 0.8029], ["O", 0.2501, 0.8586, 0.7511], ["Sc", 0.6765, 0.6769, 0.9339], ["O", 0.1941, 0.4301, 0.8957], ["O", 0.9788, 0.0177, 0.7721], ["O", 0.6933, 0.843, 0.9616], ["Sn", 0.4874, 0.6824, 0.6882], ["O", 0.0795, 0.2089, 0.7126], ["O", 0.0158, 0.806, 0.9098], ["O", 0.5759, 0.1266, 0.7199], ["O", 0.5399, 0.5499, 0.8606], ["Sc", 0.8325, 0.9817, 0.6832], ["O", 0.9952, 0.4996, 0.6589], ["O", 0.6534, 0.3232, 0.9632], ["O", 0.3794, 0.3445, 0.91], ["O", 0.3392, 0.0315, 0.9135], ["O", 0.8044, 0.746, 0.796], ["Sc", 0.9927, 0.3413, 0.8735], ["Sc", 0.6747, 0.0805, 0.871], ["O", 0.7083, 0.5143, 0.9153], ["Sc", 0.6714, 0.523, 0.6913], ["O", 0.6829, 0.4011, 0.8307], ["Sc", 0.1551, 0.9771, 0.7485], ["Sn", 0.3319, 0.3929, 0.8683], ["O", 0.8425, 0.1566, 0.9622], ["O", 0.912, 0.3117, 0.7289], ["O", 0.6937, 0.742, 0.7033], ["Sn", 0.6872, 0.2266, 0.8084], ["Sn", 0.1523, 0.9969, 0.934], ["O", 0.1548, 0.8258, 0.6591], ["Sc", 0.8667, 0.0385, 0.9307], ["Sc", 0.3871, 0.0917, 0.8682], ["O", 0.0782, 0.5588, 0.7746], ["Sn", 0.4713, 0.1436, 0.6838], ["O", 0.3265, 0.1649, 0.9618], ["Sc", 0.0238, 0.3641, 0.6882], ["Sc", 0.9591, 0.6133, 0.9306], ["O", 0.5099, 0.5237, 0.6601], ["Sn", 0.4288, 0.488, 0.7595], ["Sn", 0.1737, 0.4915, 0.8071], ["O", 0.8221, 0.6632, 0.8559], ["O", 0.7603, 0.8411, 0.9011], ["O", 0.8205, 0.2471, 0.8425], ["O", 0.5029, 0.9967, 0.962], ["O", 0.5073, 0.3314, 0.7072], ["O", 0.2316, 0.888, 0.8543], ["O", 0.3329, 0.1825, 0.6577], ["O", 0.8563, 0.173, 0.6611], ["O", 0.1787, 0.8431, 0.9616], ["Sn", 0.209, 0.6987, 0.8664], ["O", 0.1998, 0.697, 0.911], ["O", 0.4905, 0.0013, 0.6586], ["Sn", 0.7464, 0.4561, 0.8752], ["O", 0.166, 0.3439, 0.8384], ["O", 0.0034, 0.0007, 0.9631], ["O", 0.5243, 0.0827, 0.8367], ["O", 0.9669, 0.8165, 0.7293], ["Sn", 0.2534, 0.6804, 0.7437], ["Sn", 0.7763, 0.7719, 0.748], ["O", 0.1722, 0.3388, 0.9625], ["O", 0.7926, 0.0165, 0.7257], ["O", 0.4538, 0.7949, 0.7222], ["O", 0.5, 0.5033, 0.9623], ["O", 0.6517, 0.8481, 0.6576], ["O", 0.6464, 0.3289, 0.6597], ["O", 0.7894, 0.122, 0.7847], ["O", 0.1741, 0.3412, 0.6603], ["O", 0.0686, 0.5358, 0.8398], ["O", 0.5945, 0.2445, 0.8886], ["Sc", 0.5189, 0.2887, 0.9303], ["O", 0.3383, 0.6701, 0.9611], ["Sn", 0.3328, 0.9133, 0.8043], ["Sn", 0.3193, 0.4801, 0.9349], ["Sn", 0.9634, 0.1805, 0.7516], ["O", 0.3582, 0.6581, 0.8496], ["O", 0.3115, 0.2099, 0.849], ["O", 0.4843, 0.6443, 0.914], ["O", 0.836, 0.6564, 0.6591], ["Sc", 0.5499, 0.7505, 0.8746], ["Sc", 0.937, 0.88, 0.8768], ["O", 0.2885, 0.0857, 0.7129], ["O", 0.6318, 0.5559, 0.7457], ["O", 0.6787, 0.9121, 0.8431]]}, "structure_after_r2scan": {"lattice_angstrom": [[9.228, 5.328, 0.0], [-9.228, 5.328, 0.0], [0.0, 0.0, 44.074]], "sites_fractional": [["Si", 0.9993, 0.4983, 0.6223], ["Si", 0.1655, 0.8323, 0.6221], ["Si", 0.9983, 0.9956, 0.6222], ["Si", 0.168, 0.333, 0.6222], ["Si", 0.3323, 0.6658, 0.6228], ["Si", 0.3311, 0.1667, 0.621], ["Si", 0.499, 0.5017, 0.6223], ["Si", 0.6622, 0.8329, 0.6209], ["Si", 0.4977, 0.9986, 0.622], ["Si", 0.6644, 0.3311, 0.6223], ["Si", 0.8347, 0.6658, 0.6212], ["Si", 0.834, 0.1632, 0.6227], ["C", 0.1661, 0.6648, 0.6082], ["C", 0.3323, 0.0002, 0.6078], ["C", 0.1643, 0.1653, 0.608], ["C", 0.3329, 0.4996, 0.6081], ["C", 0.4966, 0.8322, 0.6075], ["C", 0.4992, 0.3346, 0.6079], ["C", 0.6663, 0.6667, 0.6081], ["C", 0.8317, 0.9977, 0.6077], ["C", 0.6673, 0.1654, 0.6086], ["C", 0.8322, 0.4972, 0.6079], ["C", 0.9996, 0.832, 0.6071], ["C", 1.0, 0.3318, 0.6085], ["Si", 0.1666, 0.6661, 0.5651], ["Si", 0.333, 0.9999, 0.5648], ["Si", 0.1661, 0.1663, 0.5648], ["Si", 0.3332, 0.4998, 0.5649], ["Si", 0.4989, 0.8331, 0.5647], ["Si", 0.4999, 0.3339, 0.5648], ["Si", 0.6665, 0.6665, 0.5648], ["Si", 0.8329, 0.9995, 0.5648], ["Si", 0.667, 0.1665, 0.5652], ["Si", 0.8333, 0.4993, 0.5648], ["Si", 0.9999, 0.8332, 0.5646], ["Si", 0.9999, 0.333, 0.565], ["C", 0.1667, 0.5, 0.5505], ["C", 0.3333, 0.8333, 0.5505], ["C", 0.1667, 1.0, 0.5505], ["C", 0.3333, 0.3333, 0.5505], ["C", 0.5, 0.6667, 0.5505], ["C", 0.5, 0.1667, 0.5505], ["C", 0.6667, 0.5, 0.5505], ["C", 0.8333, 0.8333, 0.5505], ["C", 0.6667, 1.0, 0.5505], ["C", 0.8333, 0.3333, 0.5505], ["C", 0.0, 0.6667, 0.5505], ["C", 0.0, 0.1667, 0.5505], ["Si", 0.1667, 0.5, 0.5075], ["Si", 0.3333, 0.8333, 0.5075], ["Si", 0.1667, 1.0, 0.5075], ["Si", 0.3333, 0.3333, 0.5075], ["Si", 0.5, 0.6667, 0.5075], ["Si", 0.5, 0.1667, 0.5075], ["Si", 0.6667, 0.5, 0.5075], ["Si", 0.8333, 0.8333, 0.5075], ["Si", 0.6667, 1.0, 0.5075], ["Si", 0.8333, 0.3333, 0.5075], ["Si", 0.0, 0.6667, 0.5075], ["Si", 0.0, 0.1667, 0.5075], ["C", 0.1667, 0.6667, 0.4932], ["C", 0.3333, 0.0, 0.4932], ["C", 0.1667, 0.1667, 0.4932], ["C", 0.3333, 0.5, 0.4932], ["C", 0.5, 0.8333, 0.4932], ["C", 0.5, 0.3333, 0.4932], ["C", 0.6667, 0.6667, 0.4932], ["C", 0.8333, 0.0, 0.4932], ["C", 0.6667, 0.1667, 0.4932], ["C", 0.8333, 0.5, 0.4932], ["C", 0.0, 0.8333, 0.4932], ["C", 0.0, 0.3333, 0.4932], ["Si", 0.1667, 0.6667, 0.4504], ["Si", 0.3333, 0.0, 0.4504], ["Si", 0.1667, 0.1667, 0.4504], ["Si", 0.3333, 0.5, 0.4504], ["Si", 0.5, 0.8333, 0.4504], ["Si", 0.5, 0.3333, 0.4504], ["Si", 0.6667, 0.6667, 0.4504], ["Si", 0.8333, 0.0, 0.4504], ["Si", 0.6667, 0.1667, 0.4504], ["Si", 0.8333, 0.5, 0.4504], ["Si", 0.0, 0.8333, 0.4504], ["Si", 0.0, 0.3333, 0.4504], ["C", 1.0, 0.5, 0.4362], ["C", 0.1667, 0.8333, 0.4362], ["C", 0.0, 0.0, 0.4362], ["C", 0.1667, 0.3333, 0.4362], ["C", 0.3333, 0.6667, 0.4362], ["C", 0.3333, 0.1667, 0.4362], ["C", 0.5, 0.5, 0.4362], ["C", 0.6667, 0.8333, 0.4362], ["C", 0.5, 1.0, 0.4362], ["C", 0.6667, 0.3333, 0.4362], ["C", 0.8333, 0.6667, 0.4362], ["C", 0.8333, 0.1667, 0.4362], ["Si", 1.0, 0.5, 0.3933], ["Si", 0.1667, 0.8333, 0.3933], ["Si", 0.0, 0.0, 0.3933], ["Si", 0.1667, 0.3333, 0.3933], ["Si", 0.3333, 0.6667, 0.3933], ["Si", 0.3333, 0.1667, 0.3933], ["Si", 0.5, 0.5, 0.3933], ["Si", 0.6667, 0.8333, 0.3933], ["Si", 0.5, 1.0, 0.3933], ["Si", 0.6667, 0.3333, 0.3933], ["Si", 0.8333, 0.6667, 0.3933], ["Si", 0.8333, 0.1667, 0.3933], ["C", 0.1667, 0.6667, 0.379], ["C", 0.3333, 0.0, 0.379], ["C", 0.1667, 0.1667, 0.379], ["C", 0.3333, 0.5, 0.379], ["C", 0.5, 0.8333, 0.379], ["C", 0.5, 0.3333, 0.379], ["C", 0.6667, 0.6667, 0.379], ["C", 0.8333, 0.0, 0.379], ["C", 0.6667, 0.1667, 0.379], ["C", 0.8333, 0.5, 0.379], ["C", 0.0, 0.8333, 0.379], ["C", 0.0, 0.3333, 0.379], ["H", 0.1667, 0.6667, 0.3547], ["H", 0.3333, 0.0, 0.3547], ["H", 0.1667, 0.1667, 0.3547], ["H", 0.3333, 0.5, 0.3547], ["H", 0.5, 0.8333, 0.3547], ["H", 0.5, 0.3333, 0.3547], ["H", 0.6667, 0.6667, 0.3547], ["H", 0.8333, 0.0, 0.3547], ["H", 0.6667, 0.1667, 0.3547], ["H", 0.8333, 0.5, 0.3547], ["H", 0.0, 0.8333, 0.3547], ["H", 0.0, 0.3333, 0.3547], ["Si", 0.9989, 0.5002, 0.9992], ["Si", 0.1683, 0.8336, 1.0], ["Si", 0.9991, 0.9993, 0.0012], ["Si", 0.1647, 0.3331, 0.9999], ["Si", 0.3334, 0.6674, 0.9997], ["Si", 0.3313, 0.1652, 0.9994], ["Si", 0.4996, 0.4992, 0.0004], ["Si", 0.6714, 0.8363, 0.9992], ["Si", 0.5012, 0.9998, 0.999], ["Si", 0.6666, 0.3321, 0.0], ["Si", 0.833, 0.6652, 0.0001], ["Si", 0.8347, 0.1662, 0.9991], ["C", 0.1676, 0.6673, 0.0137], ["C", 0.3344, 0.0002, 0.0137], ["C", 0.1663, 0.1667, 0.014], ["C", 0.333, 0.5005, 0.0137], ["C", 0.5016, 0.8333, 0.0131], ["C", 0.4982, 0.3321, 0.0138], ["C", 0.6665, 0.6667, 0.0138], ["C", 0.8341, 0.0001, 0.0147], ["C", 0.6669, 0.1653, 0.0136], ["C", 0.8327, 0.4994, 0.0143], ["C", 0.0011, 0.8325, 0.014], ["C", 0.9997, 0.3341, 0.0138], ["Si", 0.1668, 0.6668, 0.0568], ["Si", 0.3336, 0.0001, 0.0568], ["Si", 0.1666, 0.1668, 0.057], ["Si", 0.3332, 0.5003, 0.0569], ["Si", 0.5004, 0.8334, 0.0566], ["Si", 0.4994, 0.3329, 0.0569], ["Si", 0.6665, 0.6667, 0.0569], ["Si", 0.8333, 1.0, 0.0571], ["Si", 0.6667, 0.1661, 0.0566], ["Si", 0.8332, 0.4997, 0.0569], ["Si", 0.0003, 0.8329, 0.057], ["Si", 0.9995, 0.3333, 0.0567], ["C", 0.1667, 0.5, 0.0713], ["C", 0.3333, 0.8333, 0.0713], ["C", 0.1667, 1.0, 0.0713], ["C", 0.3333, 0.3333, 0.0713], ["C", 0.5, 0.6667, 0.0713], ["C", 0.5, 0.1667, 0.0713], ["C", 0.6667, 0.5, 0.0713], ["C", 0.8333, 0.8333, 0.0713], ["C", 0.6667, 1.0, 0.0713], ["C", 0.8333, 0.3333, 0.0713], ["C", 0.0, 0.6667, 0.0713], ["C", 0.0, 0.1667, 0.0713], ["Si", 0.1667, 0.5, 0.1143], ["Si", 0.3333, 0.8333, 0.1143], ["Si", 0.1667, 1.0, 0.1143], ["Si", 0.3333, 0.3333, 0.1143], ["Si", 0.5, 0.6667, 0.1143], ["Si", 0.5, 0.1667, 0.1143], ["Si", 0.6667, 0.5, 0.1143], ["Si", 0.8333, 0.8333, 0.1143], ["Si", 0.6667, 1.0, 0.1143], ["Si", 0.8333, 0.3333, 0.1143], ["Si", 0.0, 0.6667, 0.1143], ["Si", 0.0, 0.1667, 0.1143], ["C", 0.1667, 0.6667, 0.1286], ["C", 0.3333, 0.0, 0.1286], ["C", 0.1667, 0.1667, 0.1286], ["C", 0.3333, 0.5, 0.1286], ["C", 0.5, 0.8333, 0.1286], ["C", 0.5, 0.3333, 0.1286], ["C", 0.6667, 0.6667, 0.1286], ["C", 0.8333, 0.0, 0.1286], ["C", 0.6667, 0.1667, 0.1286], ["C", 0.8333, 0.5, 0.1286], ["C", 0.0, 0.8333, 0.1286], ["C", 0.0, 0.3333, 0.1286], ["Si", 0.1667, 0.6667, 0.1714], ["Si", 0.3333, 0.0, 0.1714], ["Si", 0.1667, 0.1667, 0.1714], ["Si", 0.3333, 0.5, 0.1714], ["Si", 0.5, 0.8333, 0.1714], ["Si", 0.5, 0.3333, 0.1714], ["Si", 0.6667, 0.6667, 0.1714], ["Si", 0.8333, 0.0, 0.1714], ["Si", 0.6667, 0.1667, 0.1714], ["Si", 0.8333, 0.5, 0.1714], ["Si", 0.0, 0.8333, 0.1714], ["Si", 0.0, 0.3333, 0.1714], ["C", 1.0, 0.5, 0.1855], ["C", 0.1667, 0.8333, 0.1855], ["C", 0.0, 0.0, 0.1855], ["C", 0.1667, 0.3333, 0.1855], ["C", 0.3333, 0.6667, 0.1855], ["C", 0.3333, 0.1667, 0.1855], ["C", 0.5, 0.5, 0.1855], ["C", 0.6667, 0.8333, 0.1855], ["C", 0.5, 1.0, 0.1855], ["C", 0.6667, 0.3333, 0.1855], ["C", 0.8333, 0.6667, 0.1855], ["C", 0.8333, 0.1667, 0.1855], ["Si", 1.0, 0.5, 0.2285], ["Si", 0.1667, 0.8333, 0.2285], ["Si", 0.0, 0.0, 0.2285], ["Si", 0.1667, 0.3333, 0.2285], ["Si", 0.3333, 0.6667, 0.2285], ["Si", 0.3333, 0.1667, 0.2285], ["Si", 0.5, 0.5, 0.2285], ["Si", 0.6667, 0.8333, 0.2285], ["Si", 0.5, 1.0, 0.2285], ["Si", 0.6667, 0.3333, 0.2285], ["Si", 0.8333, 0.6667, 0.2285], ["Si", 0.8333, 0.1667, 0.2285], ["C", 0.1667, 0.6667, 0.2428], ["C", 0.3333, 0.0, 0.2428], ["C", 0.1667, 0.1667, 0.2428], ["C", 0.3333, 0.5, 0.2428], ["C", 0.5, 0.8333, 0.2428], ["C", 0.5, 0.3333, 0.2428], ["C", 0.6667, 0.6667, 0.2428], ["C", 0.8333, 0.0, 0.2428], ["C", 0.6667, 0.1667, 0.2428], ["C", 0.8333, 0.5, 0.2428], ["C", 0.0, 0.8333, 0.2428], ["C", 0.0, 0.3333, 0.2428], ["H", 0.1667, 0.6667, 0.2671], ["H", 0.3333, 0.0, 0.2671], ["H", 0.1667, 0.1667, 0.2671], ["H", 0.3333, 0.5, 0.2671], ["H", 0.5, 0.8333, 0.2671], ["H", 0.5, 0.3333, 0.2671], ["H", 0.6667, 0.6667, 0.2671], ["H", 0.8333, 0.0, 0.2671], ["H", 0.6667, 0.1667, 0.2671], ["H", 0.8333, 0.5, 0.2671], ["H", 0.0, 0.8333, 0.2671], ["H", 0.0, 0.3333, 0.2671], ["O", 0.1182, 0.6387, 0.7186], ["O", 0.4894, 0.8995, 0.892], ["O", 0.8433, 0.1496, 0.8964], ["O", 0.3529, 0.4945, 0.7165], ["Sn", 0.3626, 0.8494, 0.9328], ["O", 0.9982, 0.5116, 0.9627], ["Sc", 0.9341, 0.4994, 0.7467], ["Sn", 0.6379, 0.5582, 0.8229], ["O", 0.3356, 0.6624, 0.66], ["O", 0.8312, 0.5391, 0.7138], ["O", 0.2246, 0.0379, 0.7954], ["Sc", 0.2848, 0.2866, 0.6931], ["O", 0.3515, 0.248, 0.7556], ["O", 0.988, 0.987, 0.6591], ["O", 0.6768, 0.8533, 0.768], ["Sn", 0.5501, 0.2756, 0.747], ["Sc", 0.0152, 0.6766, 0.6849], ["O", 0.9152, 0.4685, 0.8932], ["O", 0.0412, 0.0544, 0.9055], ["Sn", 0.8069, 0.9394, 0.8056], ["O", 0.3654, 0.6203, 0.7774], ["Sc", 0.6238, 0.9939, 0.7447], ["O", 0.7417, 0.3722, 0.7711], ["O", 0.1608, 0.3336, 0.7796], ["O", 0.5323, 0.1093, 0.7781], ["O", 0.9686, 0.9993, 0.8363], ["Sc", 0.1482, 0.1539, 0.8156], ["O", 0.83, 0.6667, 0.9629], ["O", 0.4413, 0.4459, 0.8051], ["O", 0.2863, 0.8616, 0.7677], ["Sc", 0.6668, 0.6737, 0.9355], ["O", 0.1895, 0.4289, 0.8959], ["O", 0.997, 0.045, 0.7766], ["O", 0.6895, 0.8422, 0.9618], ["Sn", 0.4846, 0.6757, 0.6885], ["O", 0.0985, 0.2004, 0.7148], ["O", 0.004, 0.7947, 0.9092], ["O", 0.6011, 0.1502, 0.7202], ["O", 0.5144, 0.5369, 0.8606], ["Sc", 0.8289, 0.9579, 0.6843], ["O", 0.9977, 0.4927, 0.6603], ["O", 0.6574, 0.3278, 0.9635], ["O", 0.3685, 0.3371, 0.9122], ["O", 0.3201, 0.0093, 0.9126], ["O", 0.7821, 0.7248, 0.7972], ["Sc", 0.9842, 0.3383, 0.8758], ["Sc", 0.6761, 0.0663, 0.8701], ["O", 0.6988, 0.5106, 0.9159], ["Sc", 0.6752, 0.5061, 0.6858], ["O", 0.6725, 0.3903, 0.831], ["Sc", 0.1645, 0.9954, 0.7495], ["Sn", 0.3154, 0.3695, 0.871], ["O", 0.839, 0.1556, 0.9628], ["O", 0.9541, 0.3417, 0.7287], ["O", 0.6859, 0.7245, 0.706], ["Sn", 0.7049, 0.2374, 0.8076], ["Sn", 0.1419, 0.9871, 0.9348], ["O", 0.1567, 0.8237, 0.6585], ["Sc", 0.8577, 0.0329, 0.9332], ["Sc", 0.3908, 0.0859, 0.8715], ["O", 0.0978, 0.5626, 0.7779], ["Sn", 0.4672, 0.1303, 0.685], ["O", 0.3244, 0.1591, 0.9616], ["Sc", 0.0025, 0.3269, 0.6843], ["Sc", 0.9358, 0.5997, 0.9323], ["O", 0.5013, 0.5128, 0.6607], ["Sn", 0.3856, 0.4491, 0.7617], ["Sn", 0.198, 0.5068, 0.8107], ["O", 0.7974, 0.6501, 0.8563], ["O", 0.7433, 0.8331, 0.9007], ["O", 0.8183, 0.2408, 0.8432], ["O", 0.4985, 0.9943, 0.9614], ["O", 0.5018, 0.326, 0.7052], ["O", 0.2515, 0.882, 0.846], ["O", 0.3318, 0.174, 0.6587], ["O", 0.8502, 0.1584, 0.6605], ["O", 0.1743, 0.8392, 0.9615], ["Sn", 0.2064, 0.6948, 0.8661], ["O", 0.1963, 0.6916, 0.9098], ["O", 0.4953, 0.9978, 0.6592], ["Sn", 0.7358, 0.4504, 0.8758], ["O", 0.1586, 0.3358, 0.8393], ["O", 0.9974, 0.9959, 0.9635], ["O", 0.5254, 0.0802, 0.8353], ["O", 0.9649, 0.8239, 0.7374], ["Sn", 0.2741, 0.6918, 0.7474], ["Sn", 0.7565, 0.7285, 0.7497], ["O", 0.1665, 0.3349, 0.9627], ["O", 0.8065, 0.0442, 0.7233], ["O", 0.4614, 0.803, 0.7219], ["O", 0.4957, 0.4999, 0.9622], ["O", 0.6512, 0.835, 0.6586], ["O", 0.6514, 0.3267, 0.6596], ["O", 0.7985, 0.1303, 0.784], ["O", 0.1715, 0.3339, 0.6601], ["O", 0.0636, 0.5279, 0.8417], ["O", 0.5829, 0.241, 0.8891], ["Sc", 0.5158, 0.2923, 0.9332], ["O", 0.3332, 0.6669, 0.9612], ["Sn", 0.3578, 0.9711, 0.806], ["Sn", 0.3121, 0.4786, 0.9361], ["Sn", 0.9777, 0.1917, 0.7515], ["O", 0.3508, 0.6639, 0.8428], ["O", 0.2966, 0.188, 0.8522], ["O", 0.4745, 0.6407, 0.9138], ["O", 0.8371, 0.655, 0.6584], ["Sc", 0.5429, 0.7404, 0.8745], ["Sc", 0.9212, 0.8716, 0.8781], ["O", 0.3001, 0.0466, 0.7153], ["O", 0.6008, 0.5164, 0.7522], ["O", 0.6733, 0.9028, 0.8414]]}, "definitions": "The barrier for holes is the channel's valence edge less the insulator's, and that for electrons is the insulator's conduction edge less the channel's. By our own rule, the glass's valence edge passes over one filled level for every 20 anions, which in oxides usually puts it 0.2 to 0.7 eV under the highest, and with nitrogen can put it further. Its conduction edge passes over up to as many empty levels that are spread over fewer than ten atoms.", "run_times": ["r²SCAN and HSE06 on the channel's crystal (8 atoms): 8 s on 16 vCPUs (Intel Xeon).", "melt, quench and vibrations of the glass with PET-MAD, 6 runs (110 atoms): 2,367 to 4,949 s each on 4 vCPUs (AMD EPYC).", "r²SCAN relaxation of the glass in the DFT code, 6 runs (110 atoms): 185 to 1,303 s each on 16 vCPUs (AMD EPYC, Intel Xeon).", "levels of the glass in the DFT code, once with HSE06 and twice with dielectric-dependent PBE0, 6 runs (110 atoms): 324 to 819 s each on 16 vCPUs (AMD EPYC, Intel Xeon).", "melt and quench of the insulator on the channel with PET-MAD, 10 runs (279 atoms): 785 to 2,337 s each on 16 vCPUs (AMD EPYC, Intel Xeon).", "r²SCAN relaxation of the stack in the DFT code, 10 runs (375 atoms): 186 to 452 s each on 16 vCPUs (AMD EPYC, Intel Xeon)."]}